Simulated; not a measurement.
{"formula": "Ba2NF", "space_group": "P-3m1", "property": "electric field gradients and quadrupole couplings", "method": {"name": "r²SCAN", "program": "dft", "known_error": "In our tests on 74 crystals, 83 quadrupole couplings of various elements lay typically 10% from the measured ones, and within 25% four times in five, though small ones can be far off."}, "notes": ["The gradients are for atoms at rest. Vzz is the tensor's principal value of largest size. A coupling is the size of eQVzz/h, for the isotope's tabulated quadrupole moment Q (Stone, IAEA, INDC(NDS)-0833, 2021).", "The remaining notes are on the crystal's structure and ground state.", "The gap in r²SCAN is typically 20 to 30% too narrow, by our tests."], "structure": {"cell": {"a": 3.87, "c": 6.851}, "sites": [["Ba", "2d", "1/3", "2/3", 0.2251], ["N", "1a", 0, 0, 0], ["F", "1b", 0, 0, 0.5]], "relaxed_in": "r²SCAN", "starting_structure": "a calculated one from the Alexandria database"}, "values": {"sites": {"Ba": {"Vzz_1e21_V_per_m2": -6.07, "asymmetry": 0.0, "isotope": "137Ba", "quadrupole_coupling_size_MHz": 34.7, "highest_NQR_line_MHz": 17.3}, "N": {"Vzz_1e21_V_per_m2": 0.46, "asymmetry": 0.0, "Vzz_axis": "along c", "isotope": "14N", "quadrupole_coupling_size_MHz": 0.229, "highest_NQR_line_MHz": 0.172}, "F": {"Vzz_1e21_V_per_m2": -0.54, "asymmetry": 0.0}}}, "ground_state": {"method": "r²SCAN", "program": "dft", "energy_above_hull_meV_per_atom": 0, "magnetic_order": "none"}, "notes_on_the_results": {"notes": ["By Löwdin's projections, N's p orbital along the axis of Vzz holds 1.36 electrons, and the two across it 1.39 each on average. These counts move charge from anions to cations, so they compare only between sites with like neighbours, and to about 0.03 electron. In our tests an imbalance of under 0.2 electron followed the gradient poorly."]}, "run_times": {"this_property": ["r²SCAN single point with electric field gradients (4 atoms, 450 k-points): 8 s on 4 vCPUs (AMD EPYC).", "r²SCAN single point (4 atoms, 450 k-points): 7 s on 4 vCPUs (AMD EPYC).", "Together these used 60 vCPU-seconds."]}}